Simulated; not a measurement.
{"formula": "MgAu5Zn", "space_group": "P4/mmm", "property": "orbital make-up of the electronic states", "method": {"name": "r²SCAN, with Löwdin's projections of the states", "program": "our DFT code", "known_error": "In our tests on 61 crystals, our DFT code and VASP agreed within 0.05 eV on a centre and 1 point on a share nine times in ten, but another choice of orbitals often changes a share by 10 to 60% of itself, and typically moves a centre by 0.1 eV, or by 0.3 for an early metal's d and 0.7 for a metal's p."}, "notes": ["Our DFT code projects the states on free atoms' orbitals, made orthogonal by Löwdin's method, and our own script averages over energy, so counts and shares are approximate.", "A shell's centre is the mean energy of the middle 80% of its filled states, over all its element's atoms, and its marks are the means around their 10% and 90% points. Its count includes its share of the bonds, so a formally empty shell has one too.", "In our tests against measurement (in arXiv:1505.05245 and arXiv:2007.11150), r²SCAN put the d states of Zn and Cd 1.6 to 3.2 eV too high.", "Energies are from the Fermi level, and states are counted down to −12 eV, or −17 for Zn 3d. A shell may have gaps between its marks, so its centre is a mean and needn't be a level. Weight in a distant band can pull a mark far out, and the centre too.", "Densities of states are of both spins, and are converged to about 5%, except beside narrow peaks and in dips. Those at the Fermi level are averaged over about 0.1 eV, so beside a steep edge they take in its tail.", "These states are calculated without spin–orbit coupling, which would split Au 5d."], "caution": "Some of these results are doubtful; see the notes after them.", "values": {"filled_shells": {"Au 5d": {"electrons_per_atom": 9.8, "centre_eV": -4.71, "lower_mark_eV": -6.4, "upper_mark_eV": -3.0}, "Zn 3d": {"electrons_per_atom": 10.0, "centre_eV": -7.77, "lower_mark_eV": -8.0, "upper_mark_eV": -6.4}}, "states_at_the_fermi_level_per_eV_per_atom": 0.32, "mean_states_per_eV_per_atom_in_ranges_from_the_fermi_level": {"−1.5 to 0 eV": 0.25, "−0.3 to 0 eV": 0.31, "0 to 0.3 eV": 0.34, "0 to 1.5 eV": 0.3}, "shares_at_the_fermi_level_percent": {"Au 5d": 20, "the rest": 79}, "states_at_the_fermi_level_per_eV_per_atom_of_its_element": {"Au 5d": 0.09, "Zn 3d": 0.006}}, "structure": {"cell": {"a": 4.097, "c": 7.422}, "sites": [["Mg", "1a", 0, 0, 0], ["Au", "1c", 0.5, 0.5, 0], ["Au", "4i", 0, 0.5, 0.2786], ["Zn", "1b", 0, 0, 0.5]], "relaxed_in": "r²SCAN", "starting_structure": "a calculated one from the Alexandria database"}, "ground_state": {"method": "r²SCAN", "program": "our DFT code", "energy_above_hull_meV_per_atom": 58, "magnetic_order": "none"}, "notes_on_the_results": {"notes": ["Within 1.5 eV of the Fermi level the density of states, per eV and atom and averaged over about 0.1 eV, is highest (0.35) at +0.25 eV. Within 1.5 eV of the Fermi level it is lowest (0.20) at −1.10 eV.", "The rest of the states lies in shells that aren't named, such as most elements' outer s, or in no orbital, as between the atoms. At the Fermi level it is so large that the named shells are a poor description. Most metals' empty p shells aren't projected on, so their neighbours' counts and shares take in part of that weight."]}, "run_times": {"this_property": ["Our DFT code, r²SCAN single point with density of states (7 atoms, 405 k-points, 2,304-point k-mesh for the density of states): 84 s on 4 vCPUs (Intel Xeon)."]}}